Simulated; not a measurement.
{"material": "amorphous SiO₂/largely crystalline HfO₂ with an oxide layer of 75% Ti and 25% C", "family": "dipole layers between amorphous silica and largely crystalline hafnia", "design": {"dopant": "Ti", "codopant": "C", "share": 25}, "added_cations_1e14_per_cm2": {"C": 1.81, "Ti": 5.44}, "method": "Learned potentials made this structure. NEP89 quenched the two films, and PET-MAD relaxed them, and then, with every mass set to 25 u, melted the middle of the stack at 5000 K, held it at 3200 K for 4.5 ps, cooled it to 1400 K in 9 ps and then to 100 K, and relaxed it. r²SCAN at 500 eV (PAW, Γ point, dipole correction) then relaxed it for up to 12 steps, towards 0.12 eV/Å. Atoms tagged 0 stayed where the potentials put them, and those tagged 2 moved as one body. The undoped stacks' and crystalline oxides' values were calculated beforehand in the DFT code, with the same PAW files. A threshold shift is the vacuum step of a blank, which is the same stack with a layer of HfO₂, less this stack's. In trials with C alone, no chain of bonds joined the silica to the hafnia in 12 of 16 cells. The shift of such a cell is that of two separate faces with the oxide between them, and not of a bonded gate stack. About half of the carbon was free CO₂.", "check_against_measurements": "This method missed its check: for six elements, differences between mean shifts were 0.32 V off, where 0.25 was allowed and predicting no change gives 0.44. That supports a large change's direction, and not its size. The other quantities are unchecked. No measured shift was compared for C. Measured with Ti alone, in other stacks: about +0.25 V for 1 nm of its oxide (Maeng et al., Applied Physics Letters 96, 082905, 2010).", "limits": "There is no silicon channel, gate metal or fixed charge, and the layer was put at the interface by hand. The potentials have no explicit long-range electrostatics. PET-MAD's energies favour large dipoles more than r²SCAN's do, so it probably exaggerates differences between layers. The slab's free faces can set its gap. The melt's height is fixed by an assumed volume for each oxide, which the added thickness mostly repeats.", "note": "This is one small glass. Its step scatters from glass to glass by 0.6 to 1.2 V, depending on the layer, so only the mean of many is a prediction. A state's shares are as the DFT code divides it among the atoms, and another division would give other shares.", "zero_of_the_shifts": "The blank only adds HfO₂ to HfO₂, which should shift nothing, yet its vacuum step lies 0.26 ± 0.05 V from that of the stack with no layer, for an unknown cause. So the zero of these shifts is unsure by about that much, and those from the blank were mostly more negative than the measured ones. This layer's mean shift is negative from the blank and positive from the stack with no layer, so the calculation doesn't show which way it moves a threshold.", "threshold_shift_of_all_cells_V": {"mean": -0.143, "standard_error": 0.059, "cells": 124, "mean_from_the_stack_with_no_layer": 0.131}, "r2SCAN": {"vacuum_step_hafnia_less_silica_eV": -1.007, "slab_gap_eV": 3.196, "highest_filled_state_shares": {"O": 0.95, "Si": 0.0, "Hf": 0.04, "C": 0.0, "Ti": 0.0}, "lowest_empty_state_shares": {"O": 0.21, "Si": 0.02, "Hf": 0.01, "C": 0.0, "Ti": 0.76}, "threshold_shift_V": -0.601, "largest_force_left_eV_per_angstrom": 0.118, "dopants": {"C": {"effective_coordination_number": 2.5, "oxygen_bond_angstrom": 1.221, "share_of_its_oxygens_on_Si": 0.0, "share_of_its_oxygens_on_Hf": 0.4}, "Ti": {"effective_coordination_number": 4.43, "oxygen_bond_angstrom": 1.87, "share_of_its_oxygens_on_Si": 0.26, "share_of_its_oxygens_on_Hf": 0.52}}, "Si_O_Si_bridges": 45, "oxygens_on_one_Si": 6, "O_O_bonds": 0}, "structure_from_the_learned_potentials": {"cell_angstrom": [10.5, 10.5, 29.0], "elements": "O O O Si O Si O Si O O O Si Si O Si O Si O O Si O O O Si Si O O O Si Si O Si O Si O Si O Si O Si O O Si O Si O O O O Si O O O O O O O O O O Si O Si O Si O O O O O Si O Hf Hf O Hf O O O O O O Hf O Hf Hf O Hf O Hf O O O O O Hf Hf Hf O O Hf O Hf O O O O Hf Hf O O O Hf O O O Hf O O Hf O O O Hf O O O O O O Hf O Hf O O O Hf O O Hf O O Hf O C Ti O Ti O O O O C O Ti O O O O O O Ti Ti O O O O Ti", "tags": "111010011010001111101001000000111001010101100100101101010011110010001110222112122122121111221112111212121121212122121122212221212111212212121221111111111111111111111111", "positions_angstrom": [[2.534, 5.869, 9.856], [2.386, 4.233, 11.97], [4.62, 0.308, 9.699], [3.048, 6.274, 8.362], [5.774, 5.992, 9.796], [3.704, 4.766, 5.897], [3.866, 1.414, 7.408], [2.77, 0.179, 11.658], [8.547, 1.121, 16.125], [5.513, 8.206, 5.283], [6.7, 5.1, 12.011], [8.765, 9.824, 6.215], [5.03, 0.634, 8.224], [2.208, 0.648, 5.459], [10.276, 6.397, 12.798], [1.868, 0.135, 12.986], [5.64, 7.353, 8.941], [9.335, 5.346, 11.963], [8.404, 1.471, 9.763], [8.962, 6.721, 6.406], [3.984, 9.571, 11.77], [8.94, 5.704, 7.686], [10.147, 10.12, 5.371], [2.537, 5.792, 11.484], [7.987, 1.631, 8.202], [7.657, 6.452, 5.436], [0.04, 3.918, 8.843], [5.44, 9.821, 7.333], [5.764, 9.775, 5.726], [8.961, 4.293, 8.483], [9.539, 7.902, 12.77], [5.281, 9.847, 10.826], [0.891, 1.529, 8.391], [3.611, 1.467, 5.807], [2.461, 5.691, 5.294], [5.321, 5.296, 11.179], [8.666, 0.412, 7.405], [9.604, 0.832, 10.619], [1.766, 6.825, 7.541], [1.043, 0.002, 8.926], [6.324, 6.992, 7.48], [8.153, 4.368, 9.88], [3.26, 3.155, 11.1], [6.371, 1.542, 8.275], [6.106, 6.777, 5.874], [9.116, 0.164, 12.054], [8.414, 3.063, 7.553], [5.112, 5.533, 5.471], [2.097, 10.389, 10.168], [1.471, 6.856, 5.932], [5.922, 8.597, 9.997], [10.176, 10.104, 9.735], [4.819, 0.511, 5.131], [2.438, 3.067, 9.709], [8.879, 8.308, 6.811], [4.726, 3.806, 10.871], [3.632, 4.993, 7.518], [3.628, 3.132, 5.485], [1.28, 6.585, 12.139], [0.198, 2.036, 10.813], [9.193, 9.418, 13.248], [6.314, 0.272, 11.678], [1.202, 9.896, 5.877], [1.726, 8.403, 5.398], [8.091, 4.379, 11.518], [1.096, 9.805, 7.482], [4.09, 7.516, 8.561], [7.354, 10.024, 5.398], [8.066, 2.84, 12.091], [3.389, 1.696, 11.729], [0.896, 2.722, 9.466], [10.402, 6.494, 5.665], [4.154, 9.409, 23.435], [9.411, 9.404, 23.447], [5.301, 0.656, 23.869], [2.76, 9.561, 19.711], [1.672, 4.064, 20.193], [0.374, 2.404, 22.051], [0.731, 4.192, 16.585], [5.626, 5.908, 22.05], [5.297, 4.158, 23.864], [2.139, 7.698, 20.26], [4.15, 5.905, 23.435], [8.157, 2.404, 21.864], [3.77, 7.824, 16.899], [1.492, 0.656, 22.333], [10.235, 9.914, 14.341], [0.571, 0.884, 18.151], [9.319, 8.778, 16.743], [8.304, 6.047, 19.621], [0.377, 9.405, 22.052], [8.152, 5.907, 21.864], [1.652, 0.76, 20.106], [7.752, 9.796, 13.925], [4.168, 4.282, 19.777], [1.486, 7.654, 22.329], [5.628, 0.553, 18.552], [3.16, 2.423, 19.746], [7.086, 7.641, 20.273], [2.86, 0.66, 23.808], [8.472, 2.382, 19.706], [0.054, 7.65, 23.862], [2.747, 5.835, 19.718], [5.296, 7.656, 23.866], [6.849, 5.73, 18.202], [9.524, 7.735, 19.434], [8.115, 0.656, 23.826], [5.772, 3.977, 18.563], [4.151, 2.405, 23.437], [4.172, 0.586, 20.018], [2.9, 5.902, 21.846], [9.826, 2.527, 18.159], [1.488, 4.154, 22.33], [2.905, 9.416, 21.848], [4.574, 2.313, 18.255], [5.632, 9.409, 22.056], [0.212, 7.655, 17.639], [4.089, 9.435, 18.103], [2.857, 4.157, 23.804], [9.408, 2.401, 23.447], [0.372, 5.903, 22.047], [6.991, 4.056, 20.197], [8.111, 7.656, 23.821], [6.742, 4.156, 22.346], [0.054, 4.153, 23.865], [1.136, 9.386, 18.432], [2.904, 2.403, 21.846], [1.799, 2.521, 18.271], [2.858, 7.658, 23.798], [1.246, 0.682, 16.237], [8.24, 9.328, 19.758], [7.112, 6.734, 15.321], [9.406, 5.902, 23.446], [7.088, 2.307, 18.255], [8.11, 4.155, 23.82], [8.161, 9.413, 21.865], [7.75, 9.803, 16.137], [0.058, 0.653, 23.868], [9.171, 6.008, 17.456], [6.746, 0.657, 22.35], [6.945, 0.629, 20.22], [5.631, 2.406, 22.057], [6.741, 7.657, 22.347], [1.103, 5.876, 18.529], [5.961, 7.282, 15.518], [7.723, 5.351, 16.521], [4.106, 6.16, 11.891], [7.082, 2.213, 16.073], [8.338, 7.762, 9.88], [9.447, 0.477, 19.486], [1.909, 7.68, 16.508], [8.583, 3.931, 15.636], [9.472, 7.559, 9.769], [0.303, 2.48, 14.232], [7.374, 1.236, 12.799], [6.669, 1.955, 14.218], [6.049, 0.737, 16.466], [10.429, 5.732, 14.258], [0.101, 7.331, 9.682], [4.868, 6.637, 15.49], [3.951, 6.514, 18.273], [0.513, 4.024, 18.481], [0.917, 0.779, 14.494], [7.108, 9.594, 18.122], [6.296, 3.992, 16.528], [9.488, 4.319, 19.72], [5.89, 8.528, 15.84], [10.354, 4.049, 15.094]]}, "structure_after_r2SCAN": {"cell_angstrom": [10.5, 10.5, 29.0], "elements": "O O O Si O Si O Si O O O Si Si O Si O Si O O Si O O O Si Si O O O Si Si O Si O Si O Si O Si O Si O O Si O Si O O O O Si O O O O O O O O O O Si O Si O Si O O O O O Si O Hf Hf O Hf O O O O O O Hf O Hf Hf O Hf O Hf O O O O O Hf Hf Hf O O Hf O Hf O O O O Hf Hf O O O Hf O O O Hf O O Hf O O O Hf O O O O O O Hf O Hf O O O Hf O O Hf O O Hf O C Ti O Ti O O O O C O Ti O O O O O O Ti Ti O O O O Ti", "tags": "111010011010001111101001000000111001010101100100101101010011110010001110222112122122121111221112111212121121212122121122212221212111212212121221111111111111111111111111", "positions_angstrom": [[2.566, 5.844, 9.853], [2.447, 4.199, 11.97], [4.633, 0.278, 9.689], [3.048, 6.274, 8.362], [5.785, 5.961, 9.78], [3.704, 4.766, 5.897], [3.866, 1.414, 7.408], [2.837, 0.124, 11.599], [8.598, 0.966, 15.904], [5.513, 8.206, 5.283], [6.754, 5.074, 11.998], [8.765, 9.824, 6.215], [5.03, 0.634, 8.224], [2.208, 0.648, 5.459], [10.334, 6.36, 12.739], [1.91, 0.011, 12.896], [5.642, 7.322, 8.933], [9.416, 5.298, 11.893], [8.436, 1.482, 9.752], [8.962, 6.721, 6.406], [4.063, 9.534, 11.742], [8.94, 5.704, 7.686], [10.147, 10.12, 5.371], [2.598, 5.757, 11.478], [7.987, 1.631, 8.202], [7.657, 6.452, 5.436], [0.04, 3.918, 8.843], [5.44, 9.821, 7.333], [5.764, 9.775, 5.726], [8.961, 4.293, 8.483], [9.598, 7.852, 12.638], [5.339, 9.81, 10.779], [0.942, 1.537, 8.374], [3.611, 1.467, 5.807], [2.461, 5.691, 5.294], [5.371, 5.257, 11.17], [8.666, 0.412, 7.405], [9.648, 0.842, 10.584], [1.766, 6.825, 7.541], [1.083, 0.008, 8.912], [6.324, 6.992, 7.48], [8.142, 4.358, 9.864], [3.304, 3.123, 11.084], [6.371, 1.542, 8.275], [6.106, 6.777, 5.874], [9.182, 0.147, 12.002], [8.414, 3.063, 7.553], [5.112, 5.533, 5.471], [2.156, 10.34, 10.12], [1.471, 6.856, 5.932], [5.975, 8.565, 9.955], [10.215, 10.114, 9.706], [4.819, 0.511, 5.131], [2.473, 3.073, 9.696], [8.879, 8.308, 6.811], [4.778, 3.765, 10.863], [3.632, 4.993, 7.518], [3.628, 3.132, 5.485], [1.349, 6.552, 12.128], [0.25, 2.03, 10.788], [9.234, 9.354, 13.129], [6.416, 0.23, 11.557], [1.202, 9.896, 5.877], [1.726, 8.403, 5.398], [8.141, 4.359, 11.496], [1.096, 9.805, 7.482], [4.09, 7.516, 8.561], [7.354, 10.024, 5.398], [8.164, 2.832, 12.075], [3.42, 1.654, 11.696], [0.93, 2.734, 9.445], [10.402, 6.494, 5.665], [4.271, 9.248, 23.206], [9.528, 9.243, 23.218], [5.418, 0.495, 23.64], [2.85, 9.385, 19.477], [1.765, 3.914, 19.968], [0.492, 2.243, 21.821], [0.799, 4.034, 16.384], [5.744, 5.747, 21.82], [5.414, 3.997, 23.635], [2.252, 7.528, 20.022], [4.267, 5.744, 23.205], [8.274, 2.243, 21.635], [3.88, 7.633, 16.647], [1.609, 0.495, 22.103], [10.256, 9.826, 14.248], [0.653, 0.73, 17.985], [9.386, 8.611, 16.559], [8.393, 5.895, 19.387], [0.495, 9.244, 21.822], [8.269, 5.746, 21.634], [1.75, 0.601, 19.882], [7.774, 9.669, 13.77], [4.255, 4.116, 19.563], [1.604, 7.493, 22.099], [5.695, 0.368, 18.346], [3.252, 2.263, 19.518], [7.18, 7.479, 20.038], [2.978, 0.499, 23.578], [8.543, 2.225, 19.483], [0.171, 7.489, 23.633], [2.846, 5.675, 19.475], [5.414, 7.495, 23.636], [6.932, 5.58, 17.976], [9.619, 7.577, 19.218], [8.232, 0.495, 23.596], [5.847, 3.836, 18.344], [4.268, 2.244, 23.207], [4.251, 0.414, 19.794], [3.017, 5.741, 21.616], [9.91, 2.362, 17.956], [1.605, 3.993, 22.1], [3.023, 9.256, 21.618], [4.672, 2.148, 18.045], [5.749, 9.248, 21.826], [0.308, 7.504, 17.42], [4.183, 9.224, 17.893], [2.974, 3.996, 23.574], [9.526, 2.24, 23.217], [0.489, 5.742, 21.817], [7.081, 3.894, 19.964], [8.229, 7.495, 23.591], [6.859, 3.995, 22.117], [0.171, 3.992, 23.635], [1.205, 9.225, 18.234], [3.021, 2.242, 21.617], [1.883, 2.37, 18.06], [2.975, 7.497, 23.568], [1.36, 0.548, 16.079], [8.336, 9.16, 19.536], [7.229, 6.603, 15.096], [9.523, 5.741, 23.216], [7.172, 2.16, 18.025], [8.228, 3.994, 23.591], [8.278, 9.252, 21.635], [7.813, 9.635, 15.951], [0.175, 0.492, 23.638], [9.247, 5.852, 17.249], [6.863, 0.496, 22.12], [7.036, 0.475, 19.992], [5.748, 2.245, 21.827], [6.858, 7.496, 22.118], [1.194, 5.719, 18.3], [6.056, 7.118, 15.277], [7.81, 5.204, 16.296], [4.162, 6.125, 11.881], [7.124, 2.052, 15.918], [8.387, 7.707, 9.854], [9.526, 0.317, 19.273], [2.013, 7.561, 16.299], [8.662, 3.774, 15.433], [9.529, 7.532, 9.751], [0.346, 2.367, 14.039], [7.431, 1.203, 12.701], [6.626, 1.854, 14.069], [6.11, 0.561, 16.265], [10.447, 5.705, 14.204], [0.166, 7.334, 9.669], [4.978, 6.454, 15.212], [4.047, 6.294, 17.998], [0.592, 3.868, 18.282], [0.961, 0.683, 14.369], [7.181, 9.426, 17.917], [6.372, 3.845, 16.311], [9.573, 4.168, 19.495], [5.954, 8.357, 15.637], [10.422, 3.939, 14.903]]}, "run_times": ["melt and quench of 2 cells with the learned potential PET-MAD, 64 runs (168 atoms): 2,254 to 6,858 s each on 4 vCPUs (AMD EPYC, Intel Xeon).", "r²SCAN relaxation, 124 runs (168 atoms): 97 to 1,110 s each on 16 vCPUs (AMD EPYC, Intel Xeon).", "HSE06 single point, 4 runs (168 atoms): 434 to 783 s each on 16 vCPUs (AMD EPYC, Intel Xeon)."]}